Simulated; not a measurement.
{"series": "CHC(CH)N*, on the clean faces of conductors", "what_changes": "the face", "about": "These values are gathered from the members' own records, and the series may have further members that aren't given here. A pair of members is compared in the methods that have both. The methods disagree on it if two put it in opposite orders, each by more than any stated margin, and it's otherwise too close to tell if one is within that margin. Signs are counted likewise. A percentage is null where the mean size is within the margin. Agreement between methods doesn't show that they're right.", "quantities": [{"quantity": "the energy of 3 CH4(g) + NH3(g) → CHC(CH)N* + 6.5 H2(g), in eV", "methods_and_checks": ["Plane-wave PAW DFT. rev-vdW-DF2 made the structures and vibrations, from starts that learned potentials proposed, and r²SCAN+rVV10, optB88-vdW and RPBE are single points on those structures. optB88-vdW is close kin to rev-vdW-DF2, so their agreement shows little, and RPBE has no dispersion, so it binds large fragments too weakly. A star marks what is adsorbed. Each fragment is alone in its cell on a clean face, where a film that grows is crowded and rough. Energies are electronic, with no zero-point energy unless they say so. Against 9 binding energies of H, O and small molecules on Ru, Rh and Ir, derived from measurements, the mean absolute error was 0.33 eV (29% of the mean size) in rev-vdW-DF2, 0.49 (43%) in r²SCAN+rVV10, 0.33 (29%) in optB88-vdW and 0.29 (25%) in RPBE. In rev-vdW-DF2, all of them were too strong. RPBE's error is mostly that of NH₃ and two alkanes, which it binds too weakly or not at all. In rev-vdW-DF2, 7 differences between them of over 0.2 eV (0.61 on average) were 25% off, and 100% had the right sign. So rev-vdW-DF2 missed our pass mark (0.2 eV and 25%, with differences under 50% off and 85% right in sign). Trends between faces are barely tested. No measured case had a halogen, a precursor or a large ligand, or was on Mo or a compound."], "members": [{"member": "CoSi₂(110)", "rev-vdW-DF2": 3.07, "r²SCAN+rVV10": 3.37, "optB88-vdW": 3.07, "RPBE": 4.53}, {"member": "CoSi₂(111)", "rev-vdW-DF2": 4.37, "r²SCAN+rVV10": 4.75, "optB88-vdW": 4.4, "RPBE": 5.72}, {"member": "Mo(111)", "rev-vdW-DF2": 2.2, "r²SCAN+rVV10": 2.55, "optB88-vdW": 2.31, "RPBE": 3.79}], "agreement": {"margin": 0.05, "all methods but RPBE": {"on_each_member's_sign": {"agree": 3, "disagree": 0}, "on_each_pair's_order": {"agree": 3, "disagree": 0}}, "all methods": {"on_each_member's_sign": {"agree": 3, "disagree": 0}, "on_each_pair's_order": {"agree": 3, "disagree": 0}}, "r²SCAN+rVV10 against rev-vdW-DF2": {"on_each_member's_sign": {"agree": 3, "disagree": 0}, "on_each_pair's_order": {"agree": 3, "disagree": 0}, "mean_difference": 0.343, "mean_absolute_difference_as_percent_of_the_mean_size": 10.7, "mean_absolute_difference_in_changes_between_members_as_percent_of_their_mean_size": 3.7}, "optB88-vdW against rev-vdW-DF2": {"on_each_member's_sign": {"agree": 3, "disagree": 0}, "on_each_pair's_order": {"agree": 3, "disagree": 0}, "mean_difference": 0.0467, "mean_absolute_difference_as_percent_of_the_mean_size": 1.5, "mean_absolute_difference_in_changes_between_members_as_percent_of_their_mean_size": 5.1}, "RPBE against rev-vdW-DF2": {"on_each_member's_sign": {"agree": 3, "disagree": 0}, "on_each_pair's_order": {"agree": 3, "disagree": 0}, "mean_difference": 1.47, "mean_absolute_difference_as_percent_of_the_mean_size": 45.6, "mean_absolute_difference_in_changes_between_members_as_percent_of_their_mean_size": 11.1}}}]}